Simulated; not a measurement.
{"formula": "LaAuOS", "space_group": "Cmme", "property": "band gap", "method": {"name": "HSE06, without phonons or spin–orbit coupling, but for the values that name the coupling", "program": "dft", "known_error": "In our tests on 150 semiconductors to which it gave 1 to 4 eV, HSE06 missed the measured gap by 0.3 eV on average, and was up to about 1 eV too narrow in ionic ones."}, "notes": ["The change that spin–orbit coupling makes to the gap is from HSE06 made self-consistent with it.", "In our tests on 16 gaps under 4 eV, HSE06 with the coupling was 0.2 eV narrower than measured on average, and it can be 1 eV narrower in an ionic crystal.", "Coordinates of k are in the reciprocal axes of the conventional cell."], "values": {"band_gap_eV": 1.6, "gap_type": "indirect", "valence_top_at": "zone-boundary point k = (0, 0, 0.5)", "conduction_bottom_at": "Γ", "least_direct_gap_eV": 1.73, "least_direct_gap_at": "Γ", "band_gap_with_spin_orbit_eV": 1.46, "least_direct_gap_with_spin_orbit_eV": 1.59}, "structure": {"cell": {"a": 5.86, "b": 5.868, "c": 9.093}, "sites": [["La", "4g", 0, 0.25, 0.3678], ["Au", "4e", 0.25, 0.25, 0], ["O", "4b", 0.25, 0, 0.5], ["S", "4g", 0, 0.25, 0.7951]], "relaxed_in": "r²SCAN", "starting_structure": "a calculated one from the Open Quantum Materials Database"}, "ground_state": {"method": "r²SCAN", "program": "dft", "energy_above_hull_meV_per_atom": 0, "band_gap_eV": 1.25, "band_gap_with_spin_orbit_eV": 1.11, "magnetic_order": "none"}, "run_times": {"this_property": ["HSE06 single point with band energies (8 atoms, 147 k-points, bands at 5 k-points): 27 s on 16 vCPUs (AMD EPYC).", "HSE06 single point (8 atoms, 32 k-points): 13 s on 16 vCPUs (AMD EPYC).", "HSE06+SOC single point (8 atoms, 32 k-points): 44 s on 16 vCPUs (AMD EPYC).", "Together these used 22 vCPU-minutes."]}}